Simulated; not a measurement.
{"formula": "La3SnSb2", "space_group": "Immm", "property": "orbital make-up of the electronic states", "method": {"name": "r²SCAN+rVV10, with Löwdin's projections of the states", "program": "our DFT code", "known_error": "In our tests on 61 crystals, our DFT code and VASP agreed within 0.05 eV on a centre and 1 point on a share nine times in ten, but another choice of orbitals often changes a share by 10 to 60% of itself, and typically moves a centre by 0.1 eV, or by 0.3 for an early metal's d and 0.7 for a metal's p."}, "notes": ["Our DFT code projects the states on free atoms' orbitals, made orthogonal by Löwdin's method, and our own script averages over energy, so counts and shares are approximate.", "A shell's centre is the mean energy of the middle 80% of its filled states, over all its element's atoms, and its marks are the means around their 10% and 90% points. Its count includes its share of the bonds, so a formally empty shell has one too.", "Energies are from the Fermi level, and states are counted down to −12 eV, or −17 for La 5d, Sn 5s, Sn 5p, Sb 5s and Sb 5p. A shell may have gaps between its marks, so its centre is a mean and needn't be a level. Weight in a distant band can pull a mark far out, and the centre too.", "Densities of states are of both spins, and are converged to about 5%, except beside narrow peaks and in dips. Those at the Fermi level are averaged over about 0.1 eV, so beside a steep edge they take in its tail.", "The rest of the states lies in shells that aren't named, such as most elements' outer s, or in no orbital, as between the atoms. Most metals' empty p shells aren't projected on, so their neighbours' counts and shares take in part of that weight.", "The d shell of La is wide enough to take in part of the neighbours' states, so its weight in the filled states and at the Fermi level can be too high.", "The f shell of La is empty in the free atom, so its count is mixed in from other states, and its weight in the filled states and at the Fermi level depends much on the projection.", "These states are calculated without spin–orbit coupling, which would split Sb 5p and Sn 5p."], "values": {"filled_shells": {"La 5d": {"electrons_per_atom": 2.0, "centre_eV": null, "lower_mark_eV": null, "upper_mark_eV": -0.4}, "La 4f": {"electrons_per_atom": 0.1, "centre_eV": -0.97, "lower_mark_eV": -3.8, "upper_mark_eV": -0.2}, "Sn 5s": {"electrons_per_atom": 1.5, "centre_eV": -6.36, "lower_mark_eV": -6.6, "upper_mark_eV": -5.7}, "Sn 5p": {"electrons_per_atom": 3.0, "centre_eV": -0.84, "lower_mark_eV": -3.6, "upper_mark_eV": -0.2}, "Sb 5s": {"electrons_per_atom": 1.5, "centre_eV": -8.37, "lower_mark_eV": -8.7, "upper_mark_eV": -8.0}, "Sb 5p": {"electrons_per_atom": 3.8, "centre_eV": -1.58, "lower_mark_eV": -2.9, "upper_mark_eV": -0.8}}, "states_at_the_fermi_level_per_eV_per_atom": 0.57, "mean_states_per_eV_per_atom_in_ranges_from_the_fermi_level": {"−1.5 to 0 eV": 1.22, "−0.3 to 0 eV": 0.69, "0 to 0.3 eV": 0.44, "0 to 1.5 eV": 0.32}, "shares_at_the_fermi_level_percent": {"Sn 5p": 39, "La 5d": 35, "Sb 5p": 15, "La 4f": 7, "the rest": 3}, "states_at_the_fermi_level_per_eV_per_atom_of_its_element": {"La 5d": 0.4, "La 4f": 0.085, "Sn 5s": 0.006, "Sn 5p": 1.32, "Sb 5s": 0.004, "Sb 5p": 0.26}}, "structure": {"cell": {"a": 4.547, "b": 6.526, "c": 14.104}, "sites": [["La", "2a", 0, 0, 0], ["La", "4i", 0, 0, 0.3292], ["Sn", "2d", 0.5, 0, 0.5], ["Sb", "4j", 0.5, 0, 0.166]], "relaxed_in": "r²SCAN+rVV10", "starting_structure": "a calculated one from the Alexandria database"}, "ground_state": {"method": "r²SCAN+rVV10", "program": "our DFT code", "energy_above_hull_meV_per_atom": 95, "magnetic_order": "none"}, "notes_on_the_results": {"notes": ["Part of La 5d lies far down, among the s bands, which pull its lower mark down to −6.5 eV, and can pull its centre too, which comes out at −1.63 eV, so neither is given as a value.", "Within 1.5 eV of the Fermi level the density of states, per eV and atom and averaged over about 0.1 eV, is highest (2.29) at −1.35 eV. It stays above half of that from −1.58 to −1.07 eV, which reaches beyond those 1.5 eV. Within 1.5 eV of the Fermi level it is lowest (0.16) at +0.55 eV."]}, "run_times": {"this_property": ["Our DFT code, r²SCAN+rVV10 single point with density of states (6 atoms, 8×8×8 k-mesh, 15×15×15 k-mesh for the density of states): 47 s on 16 vCPUs (Intel Xeon)."]}}